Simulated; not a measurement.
{"formula": "SrGeSe2", "space_group": "Pmc2_1", "property": "lattice thermal conductivity", "of": {"temperature_K": 300}, "method": {"name": "the phonons' Boltzmann equation with three-phonon, four-phonon and isotope scattering, and wave-like tunnelling between branches, on forces from r²SCAN+rVV10", "program": "The DFT code, phono3py 4.13 and FourPhonon 1.3, with our own scripts for the force constants", "known_error": "In our test of r²SCAN near 300 K on 44 crystals that are bonded in three dimensions, it lay typically 13% above single crystals' measured values and 50% above polycrystals', and one in ten was off by a factor of 2."}, "notes": ["The crystal is taken as perfectly ordered, and any mixing of its elements on one kind of site, as in a solid solution, would usually lower the conductivity, and greatly if their masses differ widely.", "The conductivity is a mean over directions, for the perfect lattice as it is at 0 K, whether or not that survives to this temperature.", "The force constants were fitted to the forces in 178 randomly displaced supercells, with Born charges found by perturbation theory with r²SCAN.", "The strongest bonds set the cubic forces' share, which says little of a loosely held atom.", "The carriers' medians are weighted by the heat that each mode carries, and that of the free path needn't be the product of the other two. These medians follow whichever modes still carry the heat, so more scattering can raise them.", "Branches are counted from the lowest at each wavevector.", "The phonons' mesh has 1,275 wavevectors, and a listed mode's share of the heat is that of all its equivalent wavevectors together. The modes nearest Γ also stand for the longer waves that the mesh misses, so their shares, and those of the lowest frequencies, depend on the mesh.", "Tunnelling between branches is in the conductivity, and is left out of the shares of the heat and of the medians.", "An element's sites are numbered in the order in which the structure lists them.", "Wavevectors q are in the reciprocal axes of the conventional cell."], "caution": "The crystal's structure or ground state is in some doubt; see the notes after the results.", "values": {"conductivity_W_per_m_K": 2.3, "conductivity_by_axis_W_per_m_K": {"a": 3.0, "b": 2.3, "c": 1.6}, "isotopically_pure_conductivity_W_per_m_K": 2.3, "conductivity_in_100_nm_grains_W_per_m_K": 1.9, "conductivity_by_axis_within_one_100_nm_grain_W_per_m_K": {"a": 2.5, "b": 1.9, "c": 1.2}, "frequency_below_which_heat_is_carried_in_100_nm_grains_cm-1": {"50%": 59, "90%": 134}, "percent_of_heat_by_the_lowest_three_branches_in_100_nm_grains": 49, "lattice_thermal_diffusivity_mm2_per_s": 1.5, "isochoric_heat_capacity_MJ_per_m3_K": 1.55, "heat_carriers": {"median_free_path_nm": 12, "median_speed_km_per_s": 1.9, "median_lifetime_ps": 6.4, "percent_of_heat_capacity_that_carries_half_the_heat": 2.6}, "frequency_below_which_heat_is_carried_cm-1": {"50%": 51, "90%": 120}, "percent_of_heat_by_frequency_cm-1": {"0 to 20": 14, "20 to 40": 23, "40 to 60": 22, "60 to 80": 12, "80 to 100": 12, "100 to 120": 6, "120 to 140": 3, "140 to 160": 4, "over 160": 3}, "percent_of_heat_by_branch": {"1": 22, "2": 18, "3": 17, "4": 6, "5": 7, "6": 4, "7 to 24": 28}, "modes_that_carry_the_most_heat": [{"branch": 1, "at": "q = (1/17, 0, 0)", "equivalent_wavevectors": 2, "frequency_cm-1": 11, "speed_km_per_s": 2.4, "lifetime_ps": 130, "percent_of_heat": 1.7}, {"branch": 3, "at": "q = (0, 1/15, 0)", "equivalent_wavevectors": 2, "frequency_cm-1": 20, "speed_km_per_s": 3.7, "lifetime_ps": 42, "percent_of_heat": 1.6}, {"branch": 3, "at": "q = (1/17, 1/15, 1/5)", "equivalent_wavevectors": 8, "frequency_cm-1": 36, "speed_km_per_s": 3.8, "lifetime_ps": 12, "percent_of_heat": 1.5}, {"branch": 3, "at": "q = (1/17, 0, 0)", "equivalent_wavevectors": 2, "frequency_cm-1": 18, "speed_km_per_s": 3.7, "lifetime_ps": 45, "percent_of_heat": 1.4}, {"branch": 2, "at": "q = (0, 0, 1/5)", "equivalent_wavevectors": 2, "frequency_cm-1": 14, "speed_km_per_s": 2.3, "lifetime_ps": 85, "percent_of_heat": 1.4}, {"branch": 3, "at": "q = (1/17, 0, 1/5)", "equivalent_wavevectors": 4, "frequency_cm-1": 29, "speed_km_per_s": 3.7, "lifetime_ps": 19, "percent_of_heat": 1.3}, {"branch": 3, "at": "q = (1/17, 1/15, 0)", "equivalent_wavevectors": 4, "frequency_cm-1": 31, "speed_km_per_s": 4.2, "lifetime_ps": 15, "percent_of_heat": 1.2}, {"branch": 2, "at": "q = (1/17, 1/15, 0)", "equivalent_wavevectors": 4, "frequency_cm-1": 15, "speed_km_per_s": 2.2, "lifetime_ps": 48, "percent_of_heat": 1.1}], "heat_capacity_weighted_anharmonic_linewidth_percent_of_frequency": 2.0, "cubic_forces_at_classical_thermal_displacements_percent_of_harmonic": 20, "four_phonon_percent_of_heat_carrying_phonons_scattering": 7, "tunnelling_percent_of_conductivity": 6}, "structure": {"cell": {"a": 4.204, "b": 4.282, "c": 11.469}, "sites": [["Sr", "2a", 0, 0.2165, 0], ["Ge", "2b", 0.5, 0.3665, 0.2294], ["Se", "2a", 0, 0.2639, 0.718], ["Se", "2b", 0.5, 0.2851, 0.4377]], "relaxed_in": "r²SCAN+rVV10", "starting_structure": "a calculated one from the Open Quantum Materials Database"}, "ground_state": {"method": "r²SCAN+rVV10", "program": "dft", "energy_above_hull_meV_per_atom": 42, "magnetic_order": "none"}, "notes_on_the_results": {"notes": ["The conductivity would be 8% higher without four-phonon scattering, and 2% lower in the relaxation-time approximation.", "Our own correction for the longest sound waves, which phono3py's mesh samples poorly, gives 8% of the conductivity.", "The grains' walls are taken to scatter every phonon. The conductivity in grains includes 0.13 W/(m K) of tunnelling, which was calculated again with the walls' scattering added to the modes' widths. The values by axis within one grain include tunnelling.", "Tunnelling isn't calculated again for the mean values without four-phonon scattering and with one isotope of each element, but is held at 0.13 W/(m K).", "By the fitted force constants, the lowest optical mode at Γ is 49 cm⁻¹, moving the atoms mostly along b, with 50% of its kinetic energy on Se (28% on Se2 and 21% on Se1), 26% on Ge and 24% on Sr; and the lowest mode of the waves that double the cell, at q = (0, 0, 1/2), is 29 cm⁻¹, moving the atoms mostly along b, with 50% of its kinetic energy on Se (26% on Se2 and 24% on Se1), 27% on Sr and 23% on Ge. Under 40 cm⁻¹ the fit can be off by tens of cm⁻¹, and can hide a weak instability. A mode can be low because its atoms are heavy, so these shares needn't show which atom is held most loosely.", "A separate calculation of its harmonic spectrum, by frozen waves, found no imaginary mode at its own wavevectors.", "The remaining notes are on the crystal's structure and ground state.", "At its size, the gap in r²SCAN+rVV10 is typically 20 to 40% too narrow, by our tests, and can be under half the real one."]}, "run_times": {"this_property": ["Drawing of randomly displaced supercells: 1 s on 4 vCPUs (Intel Xeon).", "r²SCAN+rVV10 single point, 159 runs: from 8 s (24 atoms, 12 k-points) to 3.2 min (40 atoms, 8 k-points) on 4 vCPUs, summing to 96 min.", "r²SCAN+rVV10 single point, 23 runs: from 5 s (32 atoms, 2×2×2 k-mesh) to 18 s (40 atoms, 8 k-points) on 16 vCPUs, summing to 3.8 min.", "r²SCAN DFPT permittivity and Born charges with their ground state (8 atoms, 100 k-points, 864-point k-mesh for the density and further k-points of its own for the field's response): 2.6 min on 4 vCPUs (Intel Xeon 6975P-C).", "phono3py and FourPhonon, phonon Boltzmann transport with three-phonon scattering and randomly sampled four-phonon processes, after a fit of force constants to given forces (8 atoms, 1,275 three-phonon q-points): 3.6 min on 16 vCPUs (AMD EPYC).", "Together these used 8.6 vCPU-hours."]}}